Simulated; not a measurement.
{"material": "amorphous SiO₂/largely crystalline HfO₂ with an oxide layer of 75% Sc and 25% Be", "family": "dipole layers between amorphous silica and largely crystalline hafnia", "design": {"dopant": "Be", "codopant": "Sc", "share": 75}, "added_cations_1e14_per_cm2": {"Be": 1.81, "Sc": 5.44}, "method": "Learned potentials made this structure. NEP89 quenched the two films, and PET-MAD relaxed them, and then, with every mass set to 25 u, melted the middle of the stack at 5000 K, held it at 3200 K for 4.5 ps, cooled it to 1400 K in 9 ps and then to 100 K, and relaxed it. r²SCAN at 500 eV (PAW, Γ point, dipole correction) then relaxed it for up to 12 steps, towards 0.12 eV/Å. Atoms tagged 0 stayed where the potentials put them, and those tagged 2 moved as one body. The undoped stacks' and crystalline oxides' values were calculated beforehand in the DFT code, with the same PAW files. A threshold shift is the vacuum step of a blank, which is the same stack with a layer of HfO₂, less this stack's.", "check_against_measurements": "This method missed its check: for six elements, differences between mean shifts were 0.32 V off, where 0.25 was allowed and predicting no change gives 0.44. That supports a large change's direction, and not its size. The other quantities are unchecked. No measured shift was compared for Be. Measured with Sc alone, in other stacks: −0.05 V for a whole film of its oxide, with fixed charge taken out (Adachi et al., ECS Transactions 11(4), 157, 2007).", "limits": "There is no silicon channel, gate metal or fixed charge, and the layer was put at the interface by hand. The potentials have no explicit long-range electrostatics. PET-MAD's energies favour large dipoles more than r²SCAN's do, so it probably exaggerates differences between layers. The slab's free faces can set its gap. The melt's height is fixed by an assumed volume for each oxide, which the added thickness mostly repeats.", "note": "This is one small glass. Its step scatters from glass to glass by 0.6 to 1.2 V, depending on the layer, so only the mean of many is a prediction. A state's shares are as the DFT code divides it among the atoms, and another division would give other shares.", "zero_of_the_shifts": "The blank only adds HfO₂ to HfO₂, which should shift nothing, yet its vacuum step lies 0.26 ± 0.05 V from that of the stack with no layer, for an unknown cause. So the zero of these shifts is unsure by about that much, and those from the blank were mostly more negative than the measured ones. This layer's mean shift is negative from the blank and positive from the stack with no layer, so the calculation doesn't show which way it moves a threshold.", "threshold_shift_of_all_cells_V": {"mean": -0.103, "standard_error": 0.061, "cells": 128, "mean_from_the_stack_with_no_layer": 0.162}, "r2SCAN": {"vacuum_step_hafnia_less_silica_eV": -2.443, "slab_gap_eV": 3.175, "highest_filled_state_shares": {"Si": 0.06, "O": 0.94, "Hf": 0.0, "Sc": 0.0, "Be": 0.0}, "lowest_empty_state_shares": {"Si": 0.0, "O": 0.39, "Hf": 0.6, "Sc": 0.0, "Be": 0.0}, "threshold_shift_V": 0.041, "largest_force_left_eV_per_angstrom": 0.28, "dopants": {"Be": {"effective_coordination_number": 2.84, "oxygen_bond_angstrom": 1.531, "share_of_its_oxygens_on_Si": 0.5, "share_of_its_oxygens_on_Hf": 0.33}, "Sc": {"effective_coordination_number": 4.65, "oxygen_bond_angstrom": 2.06, "share_of_its_oxygens_on_Si": 0.29, "share_of_its_oxygens_on_Hf": 0.75}}, "Si_O_Si_bridges": 39, "oxygens_on_one_Si": 17, "O_O_bonds": 0}, "structure_from_the_learned_potentials": {"cell_angstrom": [10.5, 10.5, 28.0], "elements": "Si O O O O O Si Si Si O O Si O O O O Si O Si O O Si Si O O O Si O O Si O O Si Si O Si O Si O O Si Si Si O O O O O Si O O O O O O O O O Si O O O Si O Si O Si O O O Si O Hf Hf Hf O O O O O O O O O O O O Hf Hf Hf O O Hf Hf Hf O Hf Hf O Hf Hf O O O O O Hf O O O Hf Hf O Hf O O O Hf O Hf O O O O O O O O Hf O O O O O O Hf Hf Hf O Hf O O O O Sc O O O O Sc Be Sc O O Be Sc O Sc O O Sc O O", "tags": "1110001011101001010110000001010001111000110010010101001010110110100101012222112221122111111211222121212111221111211122122111122222122121222111221111111111111111111", "positions_angstrom": [[1.627, 6.106, 12.268], [9.27, 5.105, 9.603], [5.857, 9.308, 9.943], [1.648, 9.165, 5.44], [3.771, 7.743, 5.062], [7.476, 1.032, 5.703], [4.557, 2.404, 12.738], [8.667, 5.42, 8.116], [8.943, 9.373, 13.75], [4.884, 6.951, 14.395], [5.575, 4.836, 10.082], [5.131, 8.196, 5.849], [4.796, 3.744, 13.689], [7.151, 5.95, 7.996], [3.136, 3.356, 7.005], [9.584, 9.504, 12.251], [9.757, 3.975, 6.094], [0.573, 6.121, 13.526], [4.71, 3.02, 6.978], [7.32, 5.368, 12.081], [1.521, 4.35, 9.173], [0.182, 9.459, 6.056], [2.316, 7.725, 5.758], [6.136, 0.165, 7.725], [9.752, 8.157, 5.719], [8.655, 4.036, 7.282], [6.038, 0.501, 6.166], [4.198, 9.255, 11.934], [9.465, 2.635, 5.289], [0.316, 4.87, 10.16], [4.958, 1.707, 6.04], [1.26, 6.576, 5.339], [10.224, 6.617, 5.904], [4.878, 8.337, 10.797], [7.936, 8.116, 13.769], [5.683, 3.238, 10.005], [0.229, 1.346, 12.412], [5.891, 5.716, 7.007], [1.317, 1.88, 8.307], [0.708, 3.971, 6.811], [6.629, 9.392, 8.55], [0.717, 5.166, 14.828], [0.189, 0.71, 8.466], [9.818, 6.382, 7.475], [2.6, 7.356, 12.444], [0.458, 9.828, 7.632], [9.933, 0.17, 5.34], [7.184, 2.778, 10.409], [9.016, 1.282, 6.057], [10.479, 3.76, 11.306], [6.062, 6.858, 5.833], [10.476, 0.306, 10.014], [9.345, 1.273, 7.677], [4.539, 5.926, 7.899], [3.784, 7.716, 9.734], [2.402, 7.455, 7.369], [1.639, 9.726, 11.808], [9.585, 5.311, 5.166], [2.761, 8.956, 12.659], [3.046, 1.93, 13.032], [4.741, 8.423, 7.42], [5.742, 7.17, 11.513], [6.606, 0.799, 14.382], [5.104, 2.772, 8.522], [0.215, 10.472, 11.601], [5.697, 9.625, 5.343], [1.774, 3.389, 7.876], [0.822, 6.238, 10.853], [5.662, 4.224, 6.408], [4.672, 2.626, 11.148], [3.788, 7.325, 8.175], [7.876, 8.622, 8.152], [4.382, 4.548, 22.498], [7.882, 9.8, 22.516], [6.131, 1.883, 21.401], [7.882, 0.768, 21.124], [2.531, 7.375, 19.211], [8.539, 2.663, 17.091], [6.133, 8.506, 22.885], [4.383, 3.295, 20.913], [7.885, 8.55, 20.931], [10.047, 9.218, 14.917], [5.964, 9.895, 18.804], [6.129, 5.695, 22.931], [6.128, 0.449, 22.937], [2.192, 5.537, 15.581], [4.275, 2.064, 17.236], [2.547, 6.073, 17.588], [4.275, 8.732, 18.772], [4.414, 3.438, 18.709], [7.854, 7.647, 17.24], [4.382, 0.767, 21.116], [9.559, 6.466, 17.342], [1.043, 3.463, 18.863], [4.381, 9.802, 22.513], [0.881, 0.769, 21.117], [0.881, 4.549, 22.503], [7.768, 3.417, 18.824], [4.384, 8.547, 20.93], [5.863, 0.719, 17.169], [7.88, 4.548, 22.502], [6.63, 1.945, 15.561], [2.632, 0.452, 22.934], [6.211, 2.07, 19.031], [7.893, 0.049, 17.369], [4.301, 4.899, 17.073], [2.633, 7.138, 21.41], [9.628, 3.256, 22.877], [0.785, 10.196, 17.073], [9.652, 2.346, 19.294], [4.502, 5.108, 15.036], [0.837, 8.853, 18.838], [9.635, 8.508, 22.887], [7.805, 8.951, 18.772], [6.494, 5.197, 15.538], [9.806, 5.4, 15.629], [7.882, 6.023, 21.118], [9.631, 1.886, 21.405], [6.077, 7.414, 19.232], [9.633, 7.139, 21.412], [2.633, 5.696, 22.931], [4.181, 7.451, 17.136], [0.807, 3.589, 14.498], [9.661, 10.04, 19.077], [2.661, 2.142, 19.292], [2.633, 3.256, 22.869], [0.877, 3.296, 20.919], [9.633, 0.451, 22.938], [2.632, 1.885, 21.4], [7.881, 3.296, 20.916], [2.765, 4.625, 18.99], [9.631, 5.696, 22.931], [0.883, 6.021, 21.117], [9.684, 7.455, 19.22], [0.882, 8.546, 20.93], [9.683, 1.023, 17.623], [0.882, 9.803, 22.512], [6.132, 7.138, 21.41], [6.13, 3.254, 22.87], [1.365, 2.924, 12.745], [6.05, 4.588, 18.951], [5.849, 10.121, 15.28], [4.383, 6.021, 21.113], [2.632, 8.508, 22.884], [6.3, 6.11, 17.644], [8.057, 0.245, 13.978], [4.102, 10.02, 17.069], [0.944, 2.196, 17.348], [2.374, 4.685, 12.342], [8.357, 3.682, 11.701], [6.218, 5.739, 11.038], [4.36, 8.733, 15.376], [5.676, 1.288, 13.17], [2.871, 9.251, 14.25], [0.486, 9.031, 16.037], [7.937, 3.669, 15.34], [8.343, 3.229, 13.595], [6.718, 6.753, 13.367], [0.602, 5.223, 18.007], [2.563, 9.916, 19.066], [2.574, 0.878, 17.641], [0.813, 7.728, 17.011], [8.197, 5.161, 17.953]]}, "structure_after_r2SCAN": {"cell_angstrom": [10.5, 10.5, 28.0], "elements": "Si O O O O O Si Si Si O O Si O O O O Si O Si O O Si Si O O O Si O O Si O O Si Si O Si O Si O O Si Si Si O O O O O Si O O O O O O O O O Si O O O Si O Si O Si O O O Si O Hf Hf Hf O O O O O O O O O O O O Hf Hf Hf O O Hf Hf Hf O Hf Hf O Hf Hf O O O O O Hf O O O Hf Hf O Hf O O O Hf O Hf O O O O O O O O Hf O O O O O O Hf Hf Hf O Hf O O O O Sc O O O O Sc Be Sc O O Be Sc O Sc O O Sc O O", "tags": "1110001011101001010110000001010001111000110010010101001010110110100101012222112221122111111211222121212111221111211122122111122222122121222111221111111111111111111", "positions_angstrom": [[1.461, 6.139, 12.333], [9.305, 5.085, 9.603], [5.656, 9.409, 9.984], [1.648, 9.165, 5.44], [3.771, 7.743, 5.062], [7.476, 1.032, 5.703], [4.434, 2.462, 12.634], [8.667, 5.42, 8.116], [8.656, 9.389, 13.581], [4.468, 7.032, 14.201], [5.45, 4.901, 10.09], [5.131, 8.196, 5.849], [4.799, 3.782, 13.551], [7.151, 5.95, 7.996], [3.136, 3.356, 7.005], [9.3, 9.559, 12.087], [9.757, 3.975, 6.094], [0.118, 6.0, 13.249], [4.71, 3.02, 6.978], [7.223, 5.47, 12.032], [1.571, 4.345, 9.162], [0.182, 9.459, 6.056], [2.316, 7.725, 5.758], [6.136, 0.165, 7.725], [9.752, 8.157, 5.719], [8.655, 4.036, 7.282], [6.038, 0.501, 6.166], [3.957, 9.256, 11.95], [9.465, 2.635, 5.289], [0.364, 4.852, 10.113], [4.958, 1.707, 6.04], [1.26, 6.576, 5.339], [10.224, 6.617, 5.904], [4.714, 8.383, 10.817], [7.574, 8.21, 13.636], [5.568, 3.31, 9.999], [0.083, 1.314, 12.496], [5.891, 5.716, 7.007], [1.317, 1.88, 8.307], [0.708, 3.971, 6.811], [6.533, 9.421, 8.642], [0.27, 5.193, 14.651], [0.189, 0.71, 8.466], [9.818, 6.382, 7.475], [2.246, 7.471, 12.626], [0.458, 9.828, 7.632], [9.933, 0.17, 5.34], [7.056, 2.86, 10.448], [9.016, 1.282, 6.057], [10.565, 3.762, 11.287], [6.062, 6.858, 5.833], [10.355, 0.426, 10.005], [9.345, 1.273, 7.677], [4.539, 5.926, 7.899], [3.679, 7.726, 9.728], [2.402, 7.455, 7.369], [1.419, 9.755, 11.689], [9.585, 5.311, 5.166], [2.492, 9.059, 12.635], [2.923, 2.041, 13.045], [4.741, 8.423, 7.42], [5.547, 7.206, 11.532], [6.382, 0.81, 14.199], [5.104, 2.772, 8.522], [-0.002, 10.507, 11.562], [5.697, 9.625, 5.343], [1.774, 3.389, 7.876], [0.968, 6.174, 10.796], [5.662, 4.224, 6.408], [4.456, 2.698, 11.048], [3.788, 7.325, 8.175], [7.786, 8.6, 8.413], [4.008, 4.748, 22.194], [7.508, 10.0, 22.212], [5.758, 2.084, 21.097], [7.508, 0.968, 20.82], [2.177, 7.561, 18.94], [8.145, 2.87, 16.818], [5.76, 8.706, 22.581], [4.009, 3.495, 20.609], [7.512, 8.75, 20.626], [9.809, 9.119, 14.663], [5.613, 10.075, 18.564], [5.756, 5.895, 22.626], [5.755, 0.649, 22.633], [1.704, 5.736, 15.334], [3.903, 2.201, 16.923], [2.171, 6.254, 17.302], [3.934, 8.895, 18.504], [4.018, 3.61, 18.348], [7.49, 7.842, 16.92], [4.008, 0.968, 20.812], [9.182, 6.653, 17.057], [0.663, 3.641, 18.563], [4.008, 10.002, 22.209], [0.508, 0.969, 20.812], [0.508, 4.749, 22.199], [7.387, 3.622, 18.52], [4.011, 8.748, 20.625], [5.496, 0.869, 16.936], [7.507, 4.748, 22.197], [6.302, 2.009, 15.316], [2.258, 0.652, 22.63], [5.82, 2.262, 18.747], [7.534, 0.222, 17.117], [3.827, 4.994, 16.613], [2.26, 7.338, 21.106], [9.255, 3.456, 22.572], [0.424, 10.357, 16.773], [9.275, 2.537, 18.998], [3.856, 5.204, 14.568], [0.488, 9.048, 18.553], [9.261, 8.708, 22.582], [7.454, 9.117, 18.478], [6.183, 5.446, 15.232], [9.363, 5.494, 15.402], [7.509, 6.223, 20.814], [9.257, 2.086, 21.101], [5.732, 7.596, 18.935], [9.26, 7.339, 21.107], [2.26, 5.897, 22.627], [3.874, 7.57, 16.911], [0.495, 3.603, 14.472], [9.319, 10.25, 18.799], [2.289, 2.327, 18.984], [2.259, 3.456, 22.564], [0.504, 3.496, 20.615], [9.259, 0.651, 22.634], [2.258, 2.085, 21.095], [7.508, 3.496, 20.612], [2.4, 4.81, 18.68], [9.258, 5.896, 22.627], [0.51, 6.221, 20.813], [9.302, 7.668, 18.918], [0.509, 8.747, 20.625], [9.31, 1.203, 17.335], [0.508, 10.003, 22.208], [5.759, 7.339, 21.105], [5.757, 3.454, 22.566], [1.175, 2.892, 12.795], [5.635, 4.763, 18.506], [5.596, 10.164, 15.09], [4.01, 6.221, 20.808], [2.258, 8.709, 22.579], [5.917, 6.301, 17.235], [7.869, 0.303, 13.894], [3.766, 10.154, 16.815], [0.57, 2.36, 17.069], [2.392, 4.867, 12.819], [8.281, 3.835, 11.601], [6.101, 5.831, 11.02], [4.083, 8.832, 15.175], [5.507, 1.271, 12.94], [2.532, 9.48, 14.198], [0.261, 9.147, 15.777], [7.457, 3.777, 15.045], [8.23, 3.277, 13.441], [6.475, 6.694, 13.431], [0.214, 5.406, 17.75], [2.2, 10.107, 18.781], [2.205, 1.035, 17.327], [0.53, 7.872, 16.777], [7.849, 5.399, 17.774]]}, "run_times": ["melt and quench of 2 cells with the learned potential PET-MAD, 64 runs (163 atoms): 2,626 to 5,977 s each on 4 vCPUs (AMD EPYC, Intel Xeon).", "r²SCAN relaxation, 128 runs (163 atoms): 97 to 1,027 s each on 16 vCPUs (AMD EPYC, Intel Xeon).", "HSE06 single point, 4 runs (163 atoms): 608 to 987 s each on 16 vCPUs (AMD EPYC, Intel Xeon)."]}